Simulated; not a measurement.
{"series": "Ions by the loss of Et from SiEt(OMe)ₙ, in the gas", "what_changes": "the number of OMe ligands, n", "about": "These values are gathered from the members' own records, and the series may have further members that aren't given here. A pair of members is compared in the methods that have both. The methods disagree on it if two put it in opposite orders, each by more than any stated margin, and it's otherwise too close to tell if one is within that margin. Signs are counted likewise. A percentage is null where the mean size is within the margin. Agreement between methods doesn't show that they're right.", "quantities": [{"quantity": "the threshold at 0 K of dissociative attachment, with the electron on what is lost, in eV", "methods_and_checks": ["A threshold is the least energy that an electron has to bring for the parts at rest, with no barrier or resonance calculated, and a negative one means that the step gives out energy. Single points in PySCF, in a triple-zeta basis with diffuse functions (quadruple zeta for CCSD(T)), on ωB97X-D3(BJ) structures, with a shared spin–orbit shift and, unless the value is vertical, zero-point energy. A member may never have been made. Each ion has the lowest form that any start reached. Other isomers weren't searched for, and may lie lower. Thresholds of attachment aren't checked against measurements."], "members": [{"member": "e⁻ + SiEt → Si + C2H5⁻", "ωB97M-V": 3.08, "PBE0-D3(BJ)": 3.16, "r²SCAN-D4": 3.06, "B2GP-PLYP-D3(BJ)": 3.07, "CCSD(T)": 3.0}, {"member": "e⁻ + SiEt(OMe) → Si(OMe) + C2H5⁻", "ωB97M-V": 3.25, "PBE0-D3(BJ)": 3.22, "r²SCAN-D4": 3.13, "B2GP-PLYP-D3(BJ)": 3.21, "CCSD(T)": 3.19}, {"member": "e⁻ + SiEt(OMe)2 → Si(OMe)2 + C2H5⁻", "ωB97M-V": 1.62, "PBE0-D3(BJ)": 2.0, "r²SCAN-D4": 2.03, "B2GP-PLYP-D3(BJ)": 1.84, "CCSD(T)": 1.73}, {"member": "e⁻ + SiEt(OMe)3 → Si(OMe)3 + C2H5⁻", "ωB97M-V": 4.28, "PBE0-D3(BJ)": 4.17, "r²SCAN-D4": 4.02, "B2GP-PLYP-D3(BJ)": 4.22, "CCSD(T)": 4.22}], "agreement": {"margin": 0.05, "all methods": {"on_each_member's_sign": {"agree": 4, "disagree": 0}, "on_each_pair's_order": {"agree": 6, "disagree": 0}}, "PBE0-D3(BJ) against ωB97M-V": {"on_each_member's_sign": {"agree": 4, "disagree": 0}, "on_each_pair's_order": {"agree": 6, "disagree": 0}, "mean_difference": 0.08, "mean_absolute_difference_as_percent_of_the_mean_size": 4.9, "mean_absolute_difference_in_changes_between_members_as_percent_of_their_mean_size": 19.4}, "r²SCAN-D4 against ωB97M-V": {"on_each_member's_sign": {"agree": 4, "disagree": 0}, "on_each_pair's_order": {"agree": 6, "disagree": 0}, "mean_difference": 0.0025, "mean_absolute_difference_as_percent_of_the_mean_size": 6.6, "mean_absolute_difference_in_changes_between_members_as_percent_of_their_mean_size": 25.9}, "B2GP-PLYP-D3(BJ) against ωB97M-V": {"on_each_member's_sign": {"agree": 4, "disagree": 0}, "on_each_pair's_order": {"agree": 6, "disagree": 0}, "mean_difference": 0.0275, "mean_absolute_difference_as_percent_of_the_mean_size": 2.7, "mean_absolute_difference_in_changes_between_members_as_percent_of_their_mean_size": 10.7}, "CCSD(T) against ωB97M-V": {"on_each_member's_sign": {"agree": 4, "disagree": 0}, "on_each_pair's_order": {"agree": 6, "disagree": 0}, "mean_difference": -0.0225, "mean_absolute_difference_as_percent_of_the_mean_size": 2.5, "mean_absolute_difference_in_changes_between_members_as_percent_of_their_mean_size": 7.0}}}, {"quantity": "the threshold at 0 K of dissociative ionisation, in eV", "methods_and_checks": ["A threshold is the least energy that an electron has to bring for the parts at rest, with no barrier or resonance calculated, and a negative one means that the step gives out energy. Single points in PySCF, in a triple-zeta basis with diffuse functions (quadruple zeta for CCSD(T)), on ωB97X-D3(BJ) structures, with a shared spin–orbit shift and, unless the value is vertical, zero-point energy. A member may never have been made. Each ion has the lowest form that any start reached. Other isomers weren't searched for, and may lie lower. The check that follows covers only the members that are marked as within it. On 16 measured thresholds of dissociative ionisation (of halomethanes, three hydrides and three carbonyls), ωB97M-V is off by a mean of 0.25 eV (2.1%), which passes the limit of 3% that was set beforehand, as do its trends."], "members": [{"member": "e⁻ + SiEt → Si⁺ + C2H5 + 2 e⁻", "ωB97M-V": 10.73, "PBE0-D3(BJ)": 10.96, "r²SCAN-D4": 10.91, "B2GP-PLYP-D3(BJ)": 10.73, "CCSD(T)": 10.89}, {"member": "e⁻ + SiEt(OMe) → Si(OMe)⁺ + C2H5 + 2 e⁻", "ωB97M-V": 9.03, "PBE0-D3(BJ)": 9.19, "r²SCAN-D4": 9.07, "B2GP-PLYP-D3(BJ)": 9.02, "CCSD(T)": 9.17}, {"member": "e⁻ + SiEt(OMe)2 → Si(OMe)2⁺ + C2H5 + 2 e⁻", "ωB97M-V": 9.98, "PBE0-D3(BJ)": 10.04, "r²SCAN-D4": 9.86, "B2GP-PLYP-D3(BJ)": 9.93, "CCSD(T)": 10.1}, {"member": "e⁻ + SiEt(OMe)3 → Si(OMe)3⁺ + C2H5 + 2 e⁻", "ωB97M-V": 9.99, "PBE0-D3(BJ)": 9.95, "r²SCAN-D4": 9.8, "B2GP-PLYP-D3(BJ)": 9.86, "CCSD(T)": 10.02}], "agreement": {"margin": 0.05, "all methods": {"on_each_member's_sign": {"agree": 4, "disagree": 0}, "on_each_pair's_order": {"agree": 5, "disagree": 0, "too_close_to_tell": 1}}, "PBE0-D3(BJ) against ωB97M-V": {"on_each_member's_sign": {"agree": 4, "disagree": 0}, "on_each_pair's_order": {"agree": 5, "disagree": 0, "too_close_to_tell": 1}, "mean_difference": 0.102, "mean_absolute_difference_as_percent_of_the_mean_size": 1.2, "mean_absolute_difference_in_changes_between_members_as_percent_of_their_mean_size": 17.8}, "r²SCAN-D4 against ωB97M-V": {"on_each_member's_sign": {"agree": 4, "disagree": 0}, "on_each_pair's_order": {"agree": 5, "disagree": 0, "too_close_to_tell": 1}, "mean_difference": -0.0225, "mean_absolute_difference_as_percent_of_the_mean_size": 1.3, "mean_absolute_difference_in_changes_between_members_as_percent_of_their_mean_size": 24.9}, "B2GP-PLYP-D3(BJ) against ωB97M-V": {"on_each_member's_sign": {"agree": 4, "disagree": 0}, "on_each_pair's_order": {"agree": 5, "disagree": 0, "too_close_to_tell": 1}, "mean_difference": -0.0475, "mean_absolute_difference_as_percent_of_the_mean_size": 0.5, "mean_absolute_difference_in_changes_between_members_as_percent_of_their_mean_size": 8.4}, "CCSD(T) against ωB97M-V": {"on_each_member's_sign": {"agree": 4, "disagree": 0}, "on_each_pair's_order": {"agree": 5, "disagree": 0, "too_close_to_tell": 1}, "mean_difference": 0.112, "mean_absolute_difference_as_percent_of_the_mean_size": 1.1, "mean_absolute_difference_in_changes_between_members_as_percent_of_their_mean_size": 8.0}}}, {"quantity": "the threshold at 0 K of dissociative attachment, with the electron on what remains, in eV", "methods_and_checks": ["A threshold is the least energy that an electron has to bring for the parts at rest, with no barrier or resonance calculated, and a negative one means that the step gives out energy. Single points in PySCF, in a triple-zeta basis with diffuse functions (quadruple zeta for CCSD(T)), on ωB97X-D3(BJ) structures, with a shared spin–orbit shift and, unless the value is vertical, zero-point energy. A member may never have been made. Each ion has the lowest form that any start reached. Other isomers weren't searched for, and may lie lower. Thresholds of attachment aren't checked against measurements."], "members": [{"member": "e⁻ + SiEt → Si⁻ + C2H5", "ωB97M-V": 1.56, "PBE0-D3(BJ)": 1.32, "r²SCAN-D4": 1.09, "B2GP-PLYP-D3(BJ)": 1.48, "CCSD(T)": 1.37}, {"member": "e⁻ + SiEt(OMe) → Si(OMe)⁻ + C2H5", "ωB97M-V": 2.65, "PBE0-D3(BJ)": 2.27, "r²SCAN-D4": 2.05, "B2GP-PLYP-D3(BJ)": 2.48, "CCSD(T)": 2.5}, {"member": "e⁻ + SiEt(OMe)3 → Si(OMe)3⁻ + C2H5", "ωB97M-V": 2.5, "PBE0-D3(BJ)": 2.48, "r²SCAN-D4": 2.36, "B2GP-PLYP-D3(BJ)": 2.59, "CCSD(T)": 2.56}], "agreement": {"margin": 0.05, "all methods": {"on_each_member's_sign": {"agree": 3, "disagree": 0}, "on_each_pair's_order": {"agree": 2, "disagree": 1}}, "PBE0-D3(BJ) against ωB97M-V": {"on_each_member's_sign": {"agree": 3, "disagree": 0}, "on_each_pair's_order": {"agree": 2, "disagree": 1}, "mean_difference": -0.213, "mean_absolute_difference_as_percent_of_the_mean_size": 9.5, "mean_absolute_difference_in_changes_between_members_as_percent_of_their_mean_size": 33.0}, "r²SCAN-D4 against ωB97M-V": {"on_each_member's_sign": {"agree": 3, "disagree": 0}, "on_each_pair's_order": {"agree": 2, "disagree": 1}, "mean_difference": -0.403, "mean_absolute_difference_as_percent_of_the_mean_size": 18.0, "mean_absolute_difference_in_changes_between_members_as_percent_of_their_mean_size": 42.2}, "B2GP-PLYP-D3(BJ) against ωB97M-V": {"on_each_member's_sign": {"agree": 3, "disagree": 0}, "on_each_pair's_order": {"agree": 2, "disagree": 1}, "mean_difference": -0.0533, "mean_absolute_difference_as_percent_of_the_mean_size": 5.1, "mean_absolute_difference_in_changes_between_members_as_percent_of_their_mean_size": 23.9}, "CCSD(T) against ωB97M-V": {"on_each_member's_sign": {"agree": 3, "disagree": 0}, "on_each_pair's_order": {"agree": 2, "disagree": 1}, "mean_difference": -0.0933, "mean_absolute_difference_as_percent_of_the_mean_size": 6.0, "mean_absolute_difference_in_changes_between_members_as_percent_of_their_mean_size": 22.9}}}]}